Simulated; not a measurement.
{"formula": "Be2Sn2AsP3", "space_group": "C2", "property": "Mössbauer parameters", "of": {"nucleus": "119Sn"}, "method": {"name": "r²SCAN", "program": "dft", "known_error": "In our tests its isomer shifts missed 27 measured ones by 0.12 mm/s on average, and its splittings were typically a quarter off, and too large for tin(II)."}, "notes": ["The parameters are for atoms at rest. The splitting has the sign of eQVzz, for the excited nucleus's tabulated quadrupole moment Q of −132 mb (Stone, IAEA, INDC(NDS)-0833, 2021).", "The isomer shift is against CaSnO₃ or SnO₂, from the density at the nucleus by a straight line that is fitted to measured shifts. How well it ranks similar crystals hasn't been tested.", "Spin–orbit coupling is left out, which can move the gradients at and beside Sn. In our tests it moved some heavy elements' by next to nothing, and Bi's in Bi₂Se₃ by over half.", "Where the asymmetry is near 1, the signs and Vzz's axis say little."], "values": {"sites": {"Sn": {"isomer_shift_mm_per_s": 1.67, "quadrupole_splitting_mm_per_s": -0.13, "Vzz_1e21_V_per_m2": 1.44, "asymmetry": 0.83, "Vzz_axis": "at 57° to its shortest bond (to P)"}}}, "structure": {"cell": {"a": 12.241, "b": 5.459, "c": 5.458, "beta": 116.31}, "sites": [["Be", "4c", 0.1285, 0, 0.3872], ["Sn", "4c", 0.1259, 0.5118, 0.872], ["As", "2a", 0, 0.2, 0], ["P", "2b", 0, 0.808, 0.5], ["P", "4c", 0.2499, 0.2561, 0.7005]], "relaxed_in": "r²SCAN", "starting_structure": "a calculated one from the Open Quantum Materials Database"}, "ground_state": {"method": "r²SCAN", "program": "dft", "energy_above_hull_meV_per_atom": 6, "magnetic_order": "none"}, "notes_on_the_results": {"notes": ["By Löwdin's projections, Sn's valence shell holds 1.27 s and 2.20 p electrons, of which the p orbital along the axis of Vzz holds 0.73 electrons, and the two across it 0.73 each on average. These counts move charge from anions to cations, so they compare only between sites with like neighbours, and to about 0.03 electron. So small an imbalance says little about the gradient. In a few test crystals an s electron was worth about +3.6 mm/s of shift, and a p electron −0.4.", "The remaining notes are on the crystal's structure and ground state.", "At its size, the gap in r²SCAN is typically 20 to 40% too narrow, by our tests, and can be under half the real one."]}, "run_times": {"this_property": ["r²SCAN single point with electric field gradients (8 atoms, 245 k-points): 7 s on 4 vCPUs (AMD EPYC).", "r²SCAN single point (8 atoms, 245 k-points): 17 s on 4 vCPUs (AMD EPYC).", "Together these used 96 vCPU-seconds."]}}